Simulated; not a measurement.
{"series": "On surfaces of Al₂O₃ that end in a halide, Hhfac hands one hfac to a metal atom, and leaves with one of the surface's halogen atoms", "what_changes": "the face or the site", "about": "These values are gathered from the members' own records, and the series may have further members that aren't given here. A pair of members is compared in the methods that have both. The methods disagree on it if two put it in opposite orders, each by more than any stated margin, and it's otherwise too close to tell if one is within that margin. Signs are counted likewise. A percentage is null where the mean size is within the margin. Agreement between methods doesn't show that they're right.", "quantities": [{"quantity": "the barrier from the lowest earlier minimum on the surface to the saddle, in eV", "methods_and_checks": ["A model of a step in thermal atomic layer etching. Materials and reagents are varied systematically, so this pair needn't be a known or workable etch. A star marks what is bound to the surface. Each gas is the one written molecule, though some would condense or form dimers, as those of Al and Ga do strongly. Plane-wave PAW DFT on slabs in the DFT code, with no zero-point terms. A learned potential proposed the structures, r²SCAN+rVV10 converged them, and any other method is a single point on those. This sort missed our check against the temperatures at which chlorosilanes begin to exchange Cl for F on fluoride powders, which tests only an order. Over 14 cases, the path's highest point over the free reagent in r²SCAN+rVV10 put 16 of 22 like pairs (73%) in the measured order, where the mark was 75% and chance gives 50%. No other reagent or sort of surface was tested. Si(CH₃)₄, which doesn't react, lay above SiCl₄ on 5 of the 5 fluorides that have both values, where the mark was 5 of 6. No single step's measured barrier was found. RPBE has no dispersion term, so can put a state that dispersion binds, as it does a large adsorbed molecule, far too high. The methods' agreement is therefore also counted without it. A search with twice the effort and another seed led DFT to a highest saddle or a product over 0.1 eV lower in 8 of 28 repeated cases (by up to 1.19 eV), and to another sort of outcome in 3. On bare oxides alone, it found a lower one in 4 of 7. "], "members": [{"member": "amorphous Al₂O₃ with 7.2 F per nm²", "note": "F* + Hhfac → hfac* + HF. hfac is hexafluoroacetylacetonate. H goes to a terminal F of the same Al atom. In r²SCAN+rVV10 another proposed path, which wasn't followed, has a saddle 0.5 eV lower. It's on the prepared surface, which can rebuild to a lower form. Its own record lists a doubt. It counts from the gas bound at another site.", "r²SCAN+rVV10": 1.2, "HSE06-D3(BJ)": 1.22, "rev-vdW-DF2": 1.17, "RPBE": 1.29, "ωB97M-V": 1.23}, {"member": "fluorinated α-Al₂O₃(0001), with 10.2 F per nm²", "note": "F* + Hhfac → hfac* + HF. hfac is hexafluoroacetylacetonate. H goes to a terminal F of the same Al atom. It's on the prepared surface, which can rebuild to a lower form. Its own record lists a doubt.", "r²SCAN+rVV10": 0.69, "HSE06-D3(BJ)": 0.77, "rev-vdW-DF2": 0.72, "RPBE": 1.01, "ωB97M-V": 0.69}, {"member": "fluorinated α-Al₂O₃(0001), with 15.3 F per nm²", "note": "F* + Hhfac → hfac* + HF. hfac is hexafluoroacetylacetonate. H goes to a bridging F that isn't bonded to that Al atom. Once the gas had left, the ligand moved to another atom. No saddle was found on its path, and the barrier is unknown."}], "agreement": {"margin": 0.03, "all methods but RPBE": {"on_each_member's_sign": {"agree": 2, "disagree": 0}, "on_each_pair's_order": {"agree": 1, "disagree": 0}}, "all methods": {"on_each_member's_sign": {"agree": 2, "disagree": 0}, "on_each_pair's_order": {"agree": 1, "disagree": 0}}, "HSE06-D3(BJ) against r²SCAN+rVV10": {"on_each_member's_sign": {"agree": 2, "disagree": 0}, "on_each_pair's_order": {"agree": 1, "disagree": 0}, "mean_difference": 0.05, "mean_absolute_difference_as_percent_of_the_mean_size": 5.3, "mean_absolute_difference_in_changes_between_members_as_percent_of_their_mean_size": 11.8}, "rev-vdW-DF2 against r²SCAN+rVV10": {"on_each_member's_sign": {"agree": 2, "disagree": 0}, "on_each_pair's_order": {"agree": 1, "disagree": 0}, "mean_difference": 0.0, "mean_absolute_difference_as_percent_of_the_mean_size": 3.2, "mean_absolute_difference_in_changes_between_members_as_percent_of_their_mean_size": 11.8}, "ωB97M-V against r²SCAN+rVV10": {"on_each_member's_sign": {"agree": 2, "disagree": 0}, "on_each_pair's_order": {"agree": 1, "disagree": 0}, "mean_difference": 0.015, "mean_absolute_difference_as_percent_of_the_mean_size": 1.6, "mean_absolute_difference_in_changes_between_members_as_percent_of_their_mean_size": 5.9}, "RPBE against r²SCAN+rVV10": {"on_each_member's_sign": {"agree": 2, "disagree": 0}, "on_each_pair's_order": {"agree": 1, "disagree": 0}, "mean_difference": 0.205, "mean_absolute_difference_as_percent_of_the_mean_size": 21.7, "mean_absolute_difference_in_changes_between_members_as_percent_of_their_mean_size": 45.1}}}, {"quantity": "the largest rise on the whole way from the reactants to the products, any desorption included, in eV", "methods_and_checks": ["A model of a step in thermal atomic layer etching. Materials and reagents are varied systematically, so this pair needn't be a known or workable etch. A star marks what is bound to the surface. Each gas is the one written molecule, though some would condense or form dimers, as those of Al and Ga do strongly. Plane-wave PAW DFT on slabs in the DFT code, with no zero-point terms. A learned potential proposed the structures, r²SCAN+rVV10 converged them, and any other method is a single point on those. This sort missed our check against the temperatures at which chlorosilanes begin to exchange Cl for F on fluoride powders, which tests only an order. Over 14 cases, the path's highest point over the free reagent in r²SCAN+rVV10 put 16 of 22 like pairs (73%) in the measured order, where the mark was 75% and chance gives 50%. No other reagent or sort of surface was tested. Si(CH₃)₄, which doesn't react, lay above SiCl₄ on 5 of the 5 fluorides that have both values, where the mark was 5 of 6. No single step's measured barrier was found. RPBE has no dispersion term, so can put a state that dispersion binds, as it does a large adsorbed molecule, far too high. The methods' agreement is therefore also counted without it. A search with twice the effort and another seed led DFT to a highest saddle or a product over 0.1 eV lower in 8 of 28 repeated cases (by up to 1.19 eV), and to another sort of outcome in 3. On bare oxides alone, it found a lower one in 4 of 7. "], "members": [{"member": "amorphous Al₂O₃ with 7.2 F per nm²", "note": "F* + Hhfac → hfac* + HF. hfac is hexafluoroacetylacetonate. H goes to a terminal F of the same Al atom. In r²SCAN+rVV10 another proposed path, which wasn't followed, has a saddle 0.5 eV lower. It's on the prepared surface, which can rebuild to a lower form. Its own record lists a doubt. It counts from the gas bound at another site.", "r²SCAN+rVV10": 1.2, "HSE06-D3(BJ)": 1.22, "rev-vdW-DF2": 1.17, "RPBE": 1.29, "ωB97M-V": 1.23}, {"member": "fluorinated α-Al₂O₃(0001), with 10.2 F per nm²", "note": "F* + Hhfac → hfac* + HF. hfac is hexafluoroacetylacetonate. H goes to a terminal F of the same Al atom. It's on the prepared surface, which can rebuild to a lower form. In r²SCAN+rVV10 it is the leaving molecule's desorption (with any later settling of the surface), after the exchange, from the most strongly bound state that a separate search found, into which no path was calculated. Along the path alone it's 0.69 eV. Its own record lists a doubt.", "r²SCAN+rVV10": 0.85, "HSE06-D3(BJ)": 0.77, "rev-vdW-DF2": 0.72, "RPBE": 1.12, "ωB97M-V": 0.75}, {"member": "fluorinated α-Al₂O₃(0001), with 15.3 F per nm²", "note": "F* + Hhfac → hfac* + HF. hfac is hexafluoroacetylacetonate. H goes to a bridging F that isn't bonded to that Al atom. Once the gas had left, the ligand moved to another atom. Its path ends far above the lowest product."}], "agreement": {"margin": 0.03, "all methods but RPBE": {"on_each_member's_sign": {"agree": 2, "disagree": 0}, "on_each_pair's_order": {"agree": 1, "disagree": 0}}, "all methods": {"on_each_member's_sign": {"agree": 2, "disagree": 0}, "on_each_pair's_order": {"agree": 1, "disagree": 0}}, "HSE06-D3(BJ) against r²SCAN+rVV10": {"on_each_member's_sign": {"agree": 2, "disagree": 0}, "on_each_pair's_order": {"agree": 1, "disagree": 0}, "mean_difference": -0.03, "mean_absolute_difference_as_percent_of_the_mean_size": 4.9, "mean_absolute_difference_in_changes_between_members_as_percent_of_their_mean_size": 28.6}, "rev-vdW-DF2 against r²SCAN+rVV10": {"on_each_member's_sign": {"agree": 2, "disagree": 0}, "on_each_pair's_order": {"agree": 1, "disagree": 0}, "mean_difference": -0.08, "mean_absolute_difference_as_percent_of_the_mean_size": 7.8, "mean_absolute_difference_in_changes_between_members_as_percent_of_their_mean_size": 28.6}, "ωB97M-V against r²SCAN+rVV10": {"on_each_member's_sign": {"agree": 2, "disagree": 0}, "on_each_pair's_order": {"agree": 1, "disagree": 0}, "mean_difference": -0.035, "mean_absolute_difference_as_percent_of_the_mean_size": 6.3, "mean_absolute_difference_in_changes_between_members_as_percent_of_their_mean_size": 37.1}, "RPBE against r²SCAN+rVV10": {"on_each_member's_sign": {"agree": 2, "disagree": 0}, "on_each_pair's_order": {"agree": 1, "disagree": 0}, "mean_difference": 0.18, "mean_absolute_difference_as_percent_of_the_mean_size": 17.6, "mean_absolute_difference_in_changes_between_members_as_percent_of_their_mean_size": 51.4}}}, {"quantity": "the saddle's energy from the gas, in eV", "methods_and_checks": ["A model of a step in thermal atomic layer etching. Materials and reagents are varied systematically, so this pair needn't be a known or workable etch. A star marks what is bound to the surface. Each gas is the one written molecule, though some would condense or form dimers, as those of Al and Ga do strongly. Plane-wave PAW DFT on slabs in the DFT code, with no zero-point terms. A learned potential proposed the structures, r²SCAN+rVV10 converged them, and any other method is a single point on those. This sort missed our check against the temperatures at which chlorosilanes begin to exchange Cl for F on fluoride powders, which tests only an order. Over 14 cases, the path's highest point over the free reagent in r²SCAN+rVV10 put 16 of 22 like pairs (73%) in the measured order, where the mark was 75% and chance gives 50%. No other reagent or sort of surface was tested. Si(CH₃)₄, which doesn't react, lay above SiCl₄ on 5 of the 5 fluorides that have both values, where the mark was 5 of 6. No single step's measured barrier was found. RPBE has no dispersion term, so can put a state that dispersion binds, as it does a large adsorbed molecule, far too high. The methods' agreement is therefore also counted without it. A search with twice the effort and another seed led DFT to a highest saddle or a product over 0.1 eV lower in 8 of 28 repeated cases (by up to 1.19 eV), and to another sort of outcome in 3. On bare oxides alone, it found a lower one in 4 of 7. "], "members": [{"member": "amorphous Al₂O₃ with 7.2 F per nm²", "note": "F* + Hhfac → hfac* + HF. hfac is hexafluoroacetylacetonate. H goes to a terminal F of the same Al atom. In r²SCAN+rVV10 another proposed path, which wasn't followed, has a saddle 0.5 eV lower. It's on the prepared surface, which can rebuild to a lower form. Its own record lists a doubt.", "r²SCAN+rVV10": -0.22, "HSE06-D3(BJ)": -0.05, "rev-vdW-DF2": -0.02, "RPBE": 1.0, "ωB97M-V": -0.16}, {"member": "fluorinated α-Al₂O₃(0001), with 10.2 F per nm²", "note": "F* + Hhfac → hfac* + HF. hfac is hexafluoroacetylacetonate. H goes to a terminal F of the same Al atom. It's on the prepared surface, which can rebuild to a lower form. Its own record lists a doubt.", "r²SCAN+rVV10": -0.68, "HSE06-D3(BJ)": -0.37, "rev-vdW-DF2": -0.3, "RPBE": 1.12, "ωB97M-V": -0.59}, {"member": "fluorinated α-Al₂O₃(0001), with 15.3 F per nm²", "note": "F* + Hhfac → hfac* + HF. hfac is hexafluoroacetylacetonate. H goes to a bridging F that isn't bonded to that Al atom. Once the gas had left, the ligand moved to another atom. No saddle was found on its path, and the barrier is unknown."}], "agreement": {"margin": 0.03, "all methods but RPBE": {"on_each_member's_sign": {"agree": 1, "disagree": 0, "too_close_to_tell": 1}, "on_each_pair's_order": {"agree": 1, "disagree": 0}}, "all methods": {"on_each_member's_sign": {"agree": 0, "disagree": 2}, "on_each_pair's_order": {"agree": 0, "disagree": 1}}, "HSE06-D3(BJ) against r²SCAN+rVV10": {"on_each_member's_sign": {"agree": 2, "disagree": 0}, "on_each_pair's_order": {"agree": 1, "disagree": 0}, "mean_difference": 0.24, "mean_absolute_difference_as_percent_of_the_mean_size": 53.3, "mean_absolute_difference_in_changes_between_members_as_percent_of_their_mean_size": 30.4}, "rev-vdW-DF2 against r²SCAN+rVV10": {"on_each_member's_sign": {"agree": 1, "disagree": 0, "too_close_to_tell": 1}, "on_each_pair's_order": {"agree": 1, "disagree": 0}, "mean_difference": 0.29, "mean_absolute_difference_as_percent_of_the_mean_size": 64.4, "mean_absolute_difference_in_changes_between_members_as_percent_of_their_mean_size": 39.1}, "ωB97M-V against r²SCAN+rVV10": {"on_each_member's_sign": {"agree": 2, "disagree": 0}, "on_each_pair's_order": {"agree": 1, "disagree": 0}, "mean_difference": 0.075, "mean_absolute_difference_as_percent_of_the_mean_size": 16.7, "mean_absolute_difference_in_changes_between_members_as_percent_of_their_mean_size": 6.5}, "RPBE against r²SCAN+rVV10": {"on_each_member's_sign": {"agree": 0, "disagree": 2}, "on_each_pair's_order": {"agree": 0, "disagree": 1}, "mean_difference": 1.51, "mean_absolute_difference_as_percent_of_the_mean_size": 335.6, "mean_absolute_difference_in_changes_between_members_as_percent_of_their_mean_size": 126.1}}}, {"quantity": "the adsorption energy, in eV", "methods_and_checks": ["A model of a step in thermal atomic layer etching. Materials and reagents are varied systematically, so this pair needn't be a known or workable etch. A star marks what is bound to the surface. Each gas is the one written molecule, though some would condense or form dimers, as those of Al and Ga do strongly. Plane-wave PAW DFT on slabs in the DFT code, with no zero-point terms. A learned potential proposed the structures, r²SCAN+rVV10 converged them, and any other method is a single point on those. This sort missed our check against the temperatures at which chlorosilanes begin to exchange Cl for F on fluoride powders, which tests only an order. Over 14 cases, the path's highest point over the free reagent in r²SCAN+rVV10 put 16 of 22 like pairs (73%) in the measured order, where the mark was 75% and chance gives 50%. No other reagent or sort of surface was tested. Si(CH₃)₄, which doesn't react, lay above SiCl₄ on 5 of the 5 fluorides that have both values, where the mark was 5 of 6. No single step's measured barrier was found. RPBE has no dispersion term, so can put a state that dispersion binds, as it does a large adsorbed molecule, far too high. The methods' agreement is therefore also counted without it. A search with twice the effort and another seed led DFT to a highest saddle or a product over 0.1 eV lower in 8 of 28 repeated cases (by up to 1.19 eV), and to another sort of outcome in 3. On bare oxides alone, it found a lower one in 4 of 7. "], "members": [{"member": "amorphous Al₂O₃ with 7.2 F per nm²", "note": "F* + Hhfac → hfac* + HF. hfac is hexafluoroacetylacetonate. It's on the prepared surface, which can rebuild to a lower form. Its own record lists a doubt.", "r²SCAN+rVV10": -1.43, "HSE06-D3(BJ)": -1.26, "rev-vdW-DF2": -1.19, "RPBE": -0.29, "ωB97M-V": -1.39}, {"member": "fluorinated α-Al₂O₃(0001), with 10.2 F per nm²", "note": "F* + Hhfac → hfac* + HF. hfac is hexafluoroacetylacetonate. It's on the prepared surface, which can rebuild to a lower form. Its own record lists a doubt.", "r²SCAN+rVV10": -1.37, "HSE06-D3(BJ)": -1.14, "rev-vdW-DF2": -1.02, "RPBE": 0.12, "ωB97M-V": -1.28}, {"member": "fluorinated α-Al₂O₃(0001), with 15.3 F per nm²", "note": "F* + Hhfac → hfac* + HF. hfac is hexafluoroacetylacetonate. Once the gas had left, the ligand moved to another atom. Its own record lists a doubt.", "r²SCAN+rVV10": -0.53, "HSE06-D3(BJ)": -0.48, "rev-vdW-DF2": -0.4, "RPBE": 0.33, "ωB97M-V": -0.54}], "agreement": {"margin": 0.03, "all methods but RPBE": {"on_each_member's_sign": {"agree": 3, "disagree": 0}, "on_each_pair's_order": {"agree": 3, "disagree": 0}}, "all methods": {"on_each_member's_sign": {"agree": 1, "disagree": 2}, "on_each_pair's_order": {"agree": 3, "disagree": 0}}, "HSE06-D3(BJ) against r²SCAN+rVV10": {"on_each_member's_sign": {"agree": 3, "disagree": 0}, "on_each_pair's_order": {"agree": 3, "disagree": 0}, "mean_difference": 0.15, "mean_absolute_difference_as_percent_of_the_mean_size": 13.5, "mean_absolute_difference_in_changes_between_members_as_percent_of_their_mean_size": 20.0}, "rev-vdW-DF2 against r²SCAN+rVV10": {"on_each_member's_sign": {"agree": 3, "disagree": 0}, "on_each_pair's_order": {"agree": 3, "disagree": 0}, "mean_difference": 0.24, "mean_absolute_difference_as_percent_of_the_mean_size": 21.6, "mean_absolute_difference_in_changes_between_members_as_percent_of_their_mean_size": 24.4}, "ωB97M-V against r²SCAN+rVV10": {"on_each_member's_sign": {"agree": 3, "disagree": 0}, "on_each_pair's_order": {"agree": 3, "disagree": 0}, "mean_difference": 0.04, "mean_absolute_difference_as_percent_of_the_mean_size": 4.2, "mean_absolute_difference_in_changes_between_members_as_percent_of_their_mean_size": 11.1}, "RPBE against r²SCAN+rVV10": {"on_each_member's_sign": {"agree": 1, "disagree": 2}, "on_each_pair's_order": {"agree": 3, "disagree": 0}, "mean_difference": 1.16, "mean_absolute_difference_as_percent_of_the_mean_size": 104.8, "mean_absolute_difference_in_changes_between_members_as_percent_of_their_mean_size": 70.0}}}, {"quantity": "the reaction energy, in eV", "methods_and_checks": ["A model of a step in thermal atomic layer etching. Materials and reagents are varied systematically, so this pair needn't be a known or workable etch. A star marks what is bound to the surface. Each gas is the one written molecule, though some would condense or form dimers, as those of Al and Ga do strongly. Plane-wave PAW DFT on slabs in the DFT code, with no zero-point terms. A learned potential proposed the structures, r²SCAN+rVV10 converged them, and any other method is a single point on those. This sort missed our check against the temperatures at which chlorosilanes begin to exchange Cl for F on fluoride powders, which tests only an order. Over 14 cases, the path's highest point over the free reagent in r²SCAN+rVV10 put 16 of 22 like pairs (73%) in the measured order, where the mark was 75% and chance gives 50%. No other reagent or sort of surface was tested. Si(CH₃)₄, which doesn't react, lay above SiCl₄ on 5 of the 5 fluorides that have both values, where the mark was 5 of 6. No single step's measured barrier was found. RPBE has no dispersion term, so can put a state that dispersion binds, as it does a large adsorbed molecule, far too high. The methods' agreement is therefore also counted without it. A search with twice the effort and another seed led DFT to a highest saddle or a product over 0.1 eV lower in 8 of 28 repeated cases (by up to 1.19 eV), and to another sort of outcome in 3. On bare oxides alone, it found a lower one in 4 of 7. "], "members": [{"member": "amorphous Al₂O₃ with 7.2 F per nm²", "note": "F* + Hhfac → hfac* + HF. hfac is hexafluoroacetylacetonate. It's on the prepared surface, which can rebuild to a lower form. The surface after is in the lowest form that was found with the ligand on that atom, and not the path's own. In that form the metal atom has moved by 2.9 Å, and the value includes that. Its own record lists a doubt.", "r²SCAN+rVV10": -0.71, "rev-vdW-DF2": -0.68, "RPBE": -0.15, "HSE06-D3(BJ)": -0.63, "ωB97M-V": -0.86}, {"member": "fluorinated α-Al₂O₃(0001), with 10.2 F per nm²", "note": "F* + Hhfac → hfac* + HF. hfac is hexafluoroacetylacetonate. It's on the prepared surface, which can rebuild to a lower form. The surface after is in the lowest form that was found with the ligand on that atom, and not the path's own. Its own record lists a doubt.", "r²SCAN+rVV10": -0.73, "rev-vdW-DF2": -0.49, "RPBE": 0.31, "HSE06-D3(BJ)": -0.66, "ωB97M-V": -0.77}, {"member": "fluorinated α-Al₂O₃(0001), with 15.3 F per nm²", "note": "F* + Hhfac → hfac* + HF. hfac is hexafluoroacetylacetonate. The surface after is in the lowest form that was found with the ligand on that atom, and not the path's own. Its own record lists a doubt.", "r²SCAN+rVV10": 1.45, "rev-vdW-DF2": 1.5, "RPBE": 2.27, "HSE06-D3(BJ)": 1.32, "ωB97M-V": 1.18}], "agreement": {"margin": 0.03, "all methods but RPBE": {"on_each_member's_sign": {"agree": 3, "disagree": 0}, "on_each_pair's_order": {"agree": 2, "disagree": 0, "too_close_to_tell": 1}}, "all methods": {"on_each_member's_sign": {"agree": 2, "disagree": 1}, "on_each_pair's_order": {"agree": 2, "disagree": 0, "too_close_to_tell": 1}}, "rev-vdW-DF2 against r²SCAN+rVV10": {"on_each_member's_sign": {"agree": 3, "disagree": 0}, "on_each_pair's_order": {"agree": 2, "disagree": 0, "too_close_to_tell": 1}, "mean_difference": 0.107, "mean_absolute_difference_as_percent_of_the_mean_size": 11.1, "mean_absolute_difference_in_changes_between_members_as_percent_of_their_mean_size": 9.6}, "HSE06-D3(BJ) against r²SCAN+rVV10": {"on_each_member's_sign": {"agree": 3, "disagree": 0}, "on_each_pair's_order": {"agree": 2, "disagree": 0, "too_close_to_tell": 1}, "mean_difference": 0.00667, "mean_absolute_difference_as_percent_of_the_mean_size": 9.7, "mean_absolute_difference_in_changes_between_members_as_percent_of_their_mean_size": 9.6}, "ωB97M-V against r²SCAN+rVV10": {"on_each_member's_sign": {"agree": 3, "disagree": 0}, "on_each_pair's_order": {"agree": 2, "disagree": 0, "too_close_to_tell": 1}, "mean_difference": -0.153, "mean_absolute_difference_as_percent_of_the_mean_size": 15.9, "mean_absolute_difference_in_changes_between_members_as_percent_of_their_mean_size": 10.6}, "RPBE against r²SCAN+rVV10": {"on_each_member's_sign": {"agree": 2, "disagree": 1}, "on_each_pair's_order": {"agree": 2, "disagree": 0, "too_close_to_tell": 1}, "mean_difference": 0.807, "mean_absolute_difference_as_percent_of_the_mean_size": 83.7, "mean_absolute_difference_in_changes_between_members_as_percent_of_their_mean_size": 22.0}}}]}